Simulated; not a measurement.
{"formula": "Pb3Bi(PO4)3", "space_group": "Cc", "property": "relaxed structure and ground state", "method": {"name": "optB88-vdW", "program": "VASP 6.6.1", "in_general": "The crystal is relaxed with density functional theory in VASP, a plane-wave PAW code, using optB88-vdW, a nonlocal van der Waals functional, with spin. DFT starts from a learned potential's guess (PET-MAD or PET-OMat) where that lies near the starting structure, and from the starting structure too where the guess goes far. A few collinear magnetic orders are tried wherever a moment survives, and the relaxation keeps the starting symmetry unless such an order lowers it. All this is at 0 K, for perfectly ordered crystals, without zero-point energy, spin–orbit coupling or a Hubbard U. VASP gives the energies, forces and stresses, and our own optimiser moves the atoms and the cell, with the stress corrected for the finite cutoff.", "caveats": ["Spin–orbit coupling, which is left out, may narrow this gap. In our tests on 266 insulators with bismuth, pooled over methods from PBE and r²SCAN to hybrids and G₀W₀, it took 0.45 eV off the gap in the median, and up to 1.7.", "The real crystal is cubic, with Pb and Bi mixed on one site. This is an ordered model of it."]}, "values": {"volume_Å3_per_atom": 14.99, "density_g_per_cm3": 6.51, "formation_energy_eV_per_atom": -2.056, "band_gap_eV": 3.73, "least_direct_gap_eV": 3.79, "magnetic_order": "none"}, "structure": {"cell": {"a": 10.451, "b": 14.747, "c": 9.043, "beta": 125.19}, "sites": [["Pb", "4a", 0, 0.0036, 0], ["Pb", "4a", 0.0779, 0.4308, 0.8672], ["Pb", "4a", 0.1157, 0.2511, 0.2187], ["Bi", "4a", 0.331, 0.1698, 0.8598], ["P", "4a", 0.2513, 0.3687, 0.6138], ["P", "4a", 0.3146, 0.0615, 0.4884], ["P", "4a", 0.4499, 0.3113, 0.2342], ["O", "4a", 0.0466, 0.1316, 0.6846], ["O", "4a", 0.0809, 0.3415, 0.4522], ["O", "4a", 0.1535, 0.074, 0.3067], ["O", "4a", 0.2553, 0.4, 0.7796], ["O", "4a", 0.2782, 0.3448, 0.1292], ["O", "4a", 0.2929, 0.0695, 0.6458], ["O", "4a", 0.3044, 0.4456, 0.5444], ["O", "4a", 0.3546, 0.2822, 0.6647], ["O", "4a", 0.3816, 0.0363, 0.007], ["O", "4a", 0.435, 0.1308, 0.5098], ["O", "4a", 0.4532, 0.2102, 0.185], ["O", "4a", 0.5289, 0.3223, 0.4402]], "relaxed_in": "optB88-vdW", "starting_structure": "a calculated one from the Materials Project", "before_relaxation": {"space_group": "Cc", "cell": {"a": 10.587, "b": 14.959, "c": 9.133, "beta": 125.32}, "sites": [["Pb", "4a", 0, 0.0028, 0], ["Pb", "4a", 0.0849, 0.427, 0.8633], ["Pb", "4a", 0.1113, 0.2498, 0.2033], ["Bi", "4a", 0.339, 0.1659, 0.8565], ["P", "4a", 0.2539, 0.3718, 0.611], ["P", "4a", 0.3186, 0.0629, 0.4808], ["P", "4a", 0.4476, 0.31, 0.2259], ["O", "4a", 0.0512, 0.1249, 0.7032], ["O", "4a", 0.0855, 0.3457, 0.4472], ["O", "4a", 0.168, 0.0782, 0.293], ["O", "4a", 0.2547, 0.4061, 0.771], ["O", "4a", 0.2728, 0.3321, 0.095], ["O", "4a", 0.2838, 0.076, 0.6251], ["O", "4a", 0.3099, 0.4476, 0.5456], ["O", "4a", 0.3568, 0.2863, 0.668], ["O", "4a", 0.3775, 0.0361, 0.0036], ["O", "4a", 0.448, 0.1262, 0.515], ["O", "4a", 0.4724, 0.2127, 0.1838], ["O", "4a", 0.4931, 0.3193, 0.42]]}}, "notes_on_the_results": {"notes": ["Relaxed Pb₃Bi(PO₄)₃: space group Cc, 38 atoms in the primitive cell, 14.99 Å³ per atom, 6.51 g/cm³", "Neighbours: Pb1, Pb2 and Pb3 have 6 O at 2.39 to 2.76 Å [more O from 3.19 Å]. Bi has 6 O at 2.24 to 2.53 Å. P1, P2 and P3 have 4 O at 1.54 to 1.57 Å. O1, O2, O9 and O11 have 1 P at 1.56 to 1.57 Å, 1 Pb at 2.46 to 2.71 Å and 1 Bi at 2.24 to 2.51 Å. O3, O4, O5, O7 and O10 have 1 P at 1.54 to 1.55 Å and 2 Pb at 2.42 to 2.69 Å. O6 and O8 have 1 P at 1.56 to 1.57 Å, 1 Bi at 2.28 to 2.53 Å and 1 Pb at 2.53 to 2.76 Å. O12 has 1 P at 1.55 Å and 2 Pb at 2.39 and 2.68 Å. The shortest Pb–Pb distance is 3.98 Å.", "Formation energy: −2.056 eV per atom, from fcc Pb (space group Fm-3m), rhombohedral Bi (space group R-3m), black P (space group Cmce; measured enthalpies usually start from red P or else from white P, which lies higher) and O₂ molecules.", "Magnetism: no moments survive from a start with parallel spins.", "Band gap (optB88-vdW): 3.73 eV, indirect, from the zone-boundary point k = (1, 0, −0.5) to a point near k = (0.08, 0.48, 0.18). The least direct gap is 3.79 eV, at a point near k = (0.06, 1, −0.45). Spin–orbit coupling, which is left out, may narrow this gap. In our tests on 266 insulators with bismuth, pooled over methods from PBE and r²SCAN to hybrids and G₀W₀, it took 0.45 eV off the gap in the median, and up to 1.7. Here k is in the reciprocal axes of the conventional cell."]}, "run_times": {"this_calculation": ["The learned potential PET-MAD, first guess at the structure, which DFT may not use (38 atoms): 12 s on 4 vCPUs (Intel Xeon).", "VASP, optB88-vdW single point, 2 runs (38 atoms): 5.1 min (36 k-points) and 5.2 min (2×2×2 k-mesh, spin-polarised, light settings) on 32 vCPUs (AMD EPYC).", "The learned potential PET-OMat, finite-difference Hessian to precondition DFT's relaxation (38 atoms): 16 s on 4 vCPUs (Intel Xeon).", "VASP, optB88-vdW relaxation (38 atoms, 2×2×2 k-mesh, 8 steps): 18 min on 32 vCPUs (AMD EPYC).", "VASP, optB88-vdW single point with band energies (38 atoms, 3×3×3 k-mesh, bands at 133 k-points): 28 min on 32 vCPUs (AMD EPYC).", "Together these used 30 vCPU-hours."]}}